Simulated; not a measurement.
{"formula": "C16H16Au2Cl4CuN10", "space_group": "C2/m", "property": "orbital make-up of the electronic states", "method": {"name": "r²SCAN+rVV10, with Löwdin's projections of the states", "program": "our DFT code", "known_error": "In our tests on 61 crystals, our DFT code and VASP agreed within 0.05 eV on a centre and 1 point on a share nine times in ten, but another choice of orbitals often changes a share by 10 to 60% of itself, and typically moves a centre by 0.1 eV, or by 0.3 for an early metal's d and 0.7 for a metal's p."}, "notes": ["Our DFT code projects the states on free atoms' orbitals, made orthogonal by Löwdin's method, and our own script averages over energy, so counts and shares are approximate.", "A shell's centre is the mean energy of the middle 80% of its filled states, over all its element's atoms, and its marks are the means around their 10% and 90% points. Its count includes its share of the bonds, so a formally empty shell has one too.", "What a shell has below the lowest energy that is counted, as in the 2s bands of N, O and F, is left out, so its count can be short.", "Energies are from the valence-band top, and states are counted down to −12 eV. A shell may have gaps between its marks, so its centre is a mean and needn't be a level. Weight in a distant band can pull a mark far out, and the centre too.", "The shares of the highest filled and the lowest empty state are means over any states that are degenerate with them. Those within 0.3 eV can differ, since a flatter band nearby can outweigh that state.", "The rest of the states lies in shells that aren't named, such as most elements' outer s, or in no orbital, as between the atoms. Most metals' empty p shells aren't projected on, so their neighbours' counts and shares take in part of that weight.", "These states are calculated without spin–orbit coupling, which would split Au 5d.", "The remaining notes are on the crystal's structure and ground state.", "Without a U, the gap in r²SCAN+rVV10 of a compound with moments on an open d shell can be several times too narrow.", "r²SCAN+rVV10 can choose the wrong magnetic order, or give one to a crystal that really has none."], "structure": {"cell": {"a": 18.907, "b": 6.727, "c": 13.49, "beta": 131.52}, "sites": [["Cu", "2a", 0, 0, 0], ["Au", "4i", 0.3, 0, 0.4861], ["C", "4i", 0.0144, 0, 0.6609], ["C", "4i", 0.1128, 0, 0.7243], ["C", "4i", 0.1745, 0, 0.302], ["C", "4i", 0.1989, 0, 0.0325], ["C", "4i", 0.2959, 0, 0.0904], ["C", "4i", 0.4246, 0, 0.668], ["C", "8j", 0.0809, 0.3972, 0.0711], ["N", "4g", 0, 0.2964, 0], ["N", "4i", 0.1036, 0, 0.1939], ["N", "4i", 0.121, 0, 0.9854], ["N", "4i", 0.1919, 0, 0.7769], ["N", "4i", 0.4973, 0, 0.775], ["H", "4i", 0.0309, 0, 0.4465], ["H", "4i", 0.299, 0, 0.0125], ["H", "8j", 0.0011, 0.1319, 0.3092], ["H", "8j", 0.1465, 0.3156, 0.1289], ["H", "8j", 0.1682, 0.3687, 0.8476], ["Cl", "4i", 0.2292, 0, 0.5747], ["Cl", "4i", 0.3746, 0, 0.4038]], "relaxed_in": "r²SCAN+rVV10", "starting_structure": "a measured one from the Crystallography Open Database"}, "values": {"filled_shells": {"Cu 3d": {"electrons_per_atom": 9.2, "centre_eV": -1.99, "lower_mark_eV": -4.7, "upper_mark_eV": -0.3}, "Au 5d": {"electrons_per_atom": 9.0, "centre_eV": -4.4, "lower_mark_eV": -7.1, "upper_mark_eV": -1.9}, "C 2p": {"electrons_per_atom": 2.7, "centre_eV": -4.49, "lower_mark_eV": -7.8, "upper_mark_eV": -1.8}, "N 2p": {"electrons_per_atom": 3.6, "centre_eV": -3.21, "lower_mark_eV": -6.7, "upper_mark_eV": -1.8}, "H 1s": {"electrons_per_atom": 0.6, "centre_eV": -5.17, "lower_mark_eV": -7.4, "upper_mark_eV": -2.3}, "Cl 3p": {"electrons_per_atom": 5.4, "centre_eV": -1.69, "lower_mark_eV": -4.7, "upper_mark_eV": -0.6}}, "shares_within_0.3_eV_of_the_valence_band_top_percent": {"Cu 3d": 53, "N 2p": 24, "C 2p": 6, "H 1s": 2, "Cl 3p": 1, "the rest": 14}, "shares_within_0.3_eV_of_the_conduction_band_bottom_percent": {"Cu 3d": 54, "N 2p": 18, "Cl 3p": 4, "C 2p": 3, "Au 5d": 3, "H 1s": 2, "the rest": 15}, "shares_of_the_highest_filled_state_percent": {"Cu 3d": 60, "N 2p": 19, "C 2p": 5, "H 1s": 2, "Cl 3p": 1, "the rest": 13}, "shares_of_the_lowest_empty_state_percent": {"Cu 3d": 54, "N 2p": 18, "Cl 3p": 5, "Au 5d": 4, "C 2p": 3, "H 1s": 2, "the rest": 15}}, "ground_state": {"method": "r²SCAN+rVV10", "program": "our DFT code", "energy_above_hull_meV_per_atom": 392, "magnetic_order": "antiferromagnetic"}, "run_times": {"this_property": ["Our DFT code, r²SCAN+rVV10 single point with density of states (98 atoms, 3×3×3 k-mesh, 180-point k-mesh for the density of states, spin-polarised): 13 min on 16 vCPUs (AMD EPYC)."]}}